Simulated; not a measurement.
{"property": "XPS core-level shifts at a defect", "host": "diamond", "formula": "C", "space_group": "Fd-3m", "defect": "Os on a site of C", "symbol": "Os_C(0)", "charge": 0, "series": ["Core-level shifts of the host's atoms around a guest on a site of C in diamond"], "method": "Every value is calculated by DFT, and not measured, in the plane-wave PAW program VASP 6.6.1. The cell has 216 sites, on a lattice from r²SCAN in our DFT code, with one mean-value k-point, a cutoff of 410 eV and the PAW files C and Os_pv. The start is the lowest state of this charge in an earlier search of many sites, shapes and spins, in r²SCAN and HSE06. Its relaxation is in the meta-GGA r²SCAN, as a closed shell. That state's bonds, charges and core levels are used to choose at most three atoms, within 5.5 Å of the defect. On that structure, r²SCAN, the screened hybrid HSE06 and the GGA PBEsol give each one's binding energy as the difference of two total energies (ΔSCF), without and with a whole core hole. Its electron leaves the cell, the valence electrons relax, and the atoms and the other core electrons are held. The hole has no spin, and there is no spin–orbit coupling. Such an energy holds a constant of the PAW file, so only its shift is given, from a reference in the same supercell. Our own code aligns each cell with the perfect one by its far atoms' core levels, and takes out the potential of a charged defect's images, as Kumagai and Oba's point charges (Phys. Rev. B 89, 195205) in the crystal's calculated static permittivity. The warm-ups start from neutral atoms' density, which in a charged cell draws a harmless warning from VASP's mixer (BRMIX).", "definitions": "A positive shift is to a higher binding energy. It's that between two peaks of one sample, with one Fermi level, in the limit of few defects. A defect that moves the Fermi level also moves all the peaks together, which isn't counted. A charged defect's own potential is counted, with no screening by free carriers or by a nearby defect of the other sign. The initial-state part is from the Kohn–Sham core level in the ground state, and the screening part is the rest, which is negative where the electrons screen the hole better than at the reference. The final state is the one that an SCF with a closed shell reached, and there are no satellites, widths or intensities. Few atoms lie beside a dilute defect, so a shift doesn't show that its peak could be seen. A small v is a vacancy.", "lab_check": "This method missed its lab check, whose mark was a mean miss of 25%. On 36 shifts of a host's atom with one or two known bonds changed, r²SCAN's mean miss was 0.63 eV, or 56% of the measured shifts' mean size (59% in HSE06 and 52% in PBEsol). Of the 34 that were measured at 0.3 eV or more, it gave 33 the right sign and 1 almost no shift, but it gave the smaller shift of Si–H in silicon the wrong sign. All are lines of O, C, Si, Ge or As, so no metal's line was checked, and none was measured at a lone defect in a bulk crystal. They are of the same bond at a surface, at an interface or in a film, where its strain, screening and charge differ. Our shift was too large in 13 of the 14 where our defect was charged (mostly O–H), and too small in 15 of the 22 where it was neutral. On 6 shifts between two forms of a guest, mostly in heavily doped or implanted samples, r²SCAN's mean miss was 2.55 eV (89%), with every sign right. Most of that miss is from two shifts in SiO₂ between forms of opposite charge, which it made about 2.5 times too large.", "known_error": "In our tests in r²SCAN, a cell about twice as large moved 35 shifts at 16 charged defects by a mean 0.02 eV (1.5% of their mean size) and at most 0.08, and 12 shifts at 6 neutral ones by a mean 0.04 eV (6%) and at most 0.15, at a deep defect in silicon. A cutoff of 600 eV with harder PAW files for the light elements moved 20 shifts by a mean 0.01 eV (0.7%). Like atoms' core levels in the perfect cells differ by up to 0.04 eV, and mostly by under 0.01, so a shift of under 0.1 eV means little. Searching 47 defects again, with three times the random moves, found a state that was over 0.1 eV lower at 5 of their 154 stable charges (3%), all in oxides.", "notes": ["A list of an atom's neighbours stops at twelve or fourteen, and may skip mere contacts, so more atoms can lie within its range of lengths.", "Os's own line isn't given, as this defect is the reference for Os's other forms in this crystal.", "With one k-point, atoms that should be alike beside a deep defect in silicon can differ in their places and shifts, and the most shifted of them is the one given. This host has shown the same error."], "lines": [{"line": "C 1s", "atom": "C4", "which": "the C whose bonds the defect changes most, or one of several such, which is on or near a site of its own, 1.8 Å from the nearest part of the defect", "neighbours_in_r²SCAN": "3 C at 1.51 Å and 1 Os at 1.83 Å", "against": "the line of C in the perfect crystal", "shift_eV": {"r²SCAN": -1.15, "HSE06": -1.21, "PBEsol": -1.07}, "agreement_between_methods": "The three methods agree on the sign. They span 0.14 eV, or 12% of their mean size.", "parts_in_r²SCAN_eV": {"initial_state": -0.95, "screening": -0.2}, "alignment_and_images_included_in_r²SCAN_eV": 0.08, "reference_sites_in_r²SCAN": [{"neighbours": "4 C at 1.54 Å"}]}], "structure_in_r²SCAN": {"shape": "One Os lies on a 4-fold site of C, with 12 C at 1.83 to 2.59 Å.", "largest_force_eV_per_Å": 0.02, "triplet_above_the_closed_shell_at_this_structure_and_k_point_eV": 3.32, "nearest_and_most_shifted_atoms": {"columns": "atom, x, y and z (Å from the defect's middle), and initial-state shift (eV; C 1s) from its own site in the perfect crystal, or for one of the defect's own atoms from its reference", "rows": ["Os1 0.000 0.000 0.000 –", "C2 1.055 1.055 1.055 -0.92", "C3 -1.055 1.055 -1.055 -0.92", "C4 1.055 -1.056 -1.055 -0.95", "C5 -1.055 -1.055 1.055 -0.92", "C6 1.831 1.830 0.018 -0.01", "C7 -0.018 1.830 -1.831 -0.01", "C8 1.831 0.018 1.831 -0.01", "C9 -1.831 0.018 -1.831 -0.01", "C10 -0.018 -1.831 1.831 -0.01", "C11 -1.830 -1.831 0.018 -0.01", "C12 0.019 1.831 1.831 -0.02", "C13 -1.831 1.831 -0.019 -0.02", "C14 -1.831 -0.019 1.831 -0.02", "C15 1.831 -0.020 -1.831 -0.03", "C16 1.832 -1.832 -0.020 -0.03", "C17 0.889 2.684 -0.889 +0.12", "C18 -0.889 2.684 0.889 +0.12", "C19 -2.684 0.889 0.889 +0.12", "C20 -0.889 0.889 2.684 +0.12"]}, "primitive_cell_Å": ["0.0000 1.7799 -1.7799", "-1.7799 -1.7799 0.0000", "0.0000 1.7799 1.7799"], "supercell_matrix": [[-3, 0, 3], [-3, 0, -3], [-3, -6, -3]], "nearest_image_Å": 10.7}, "run_times": ["r²SCAN relaxation in VASP, with core levels and a triplet's single point (216 atoms): 441 s on 16 vCPUs (Intel Xeon).", "r²SCAN relaxation of the perfect cell in VASP, with core levels and Bader charges (216 atoms): 156 s on 16 vCPUs (AMD EPYC).", "r²SCAN single point in VASP, and its Bader charges in critic2 (216 atoms): 141 s on 16 vCPUs (AMD EPYC).", "r²SCAN single points without a core hole and with each, in VASP, from a semilocal warm-up, 2 runs (216 atoms): 201 to 256 s each on 16 vCPUs (AMD EPYC).", "HSE06 single point without a core hole, in VASP, from a semilocal warm-up, 2 runs (216 atoms): 315 to 385 s each on 16 vCPUs (AMD EPYC, Intel Xeon).", "HSE06 single point with a core hole, in VASP, from a semilocal warm-up, 2 runs (216 atoms): 319 to 433 s each on 16 vCPUs (AMD EPYC, Intel Xeon).", "PBEsol single points without a core hole and with each, in VASP, from a semilocal warm-up, 2 runs (216 atoms): 118 to 156 s each on 16 vCPUs (AMD EPYC, Intel Xeon).", "PBEsol single point without a core hole, in VASP, from a semilocal warm-up (216 atoms): 80 s on 16 vCPUs (AMD EPYC)."]}